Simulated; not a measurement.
{"series": "Mn adatoms on faces of W", "what_changes": "the face", "about": "These values are gathered from the members' own records, and the series may have further members that aren't given here. A pair of members is compared in the methods that have both. The methods disagree on it if two put it in opposite orders, each by more than any stated margin, and it's otherwise too close to tell if one is within that margin. Signs are counted likewise. A percentage is null where the mean size is within the margin. Agreement between methods doesn't show that they're right.", "quantities": [{"quantity": "barrier for hopping, in any other direction, in eV", "methods_and_checks": ["Plane-wave PAW in the DFT code. Sites and paths were searched on a learned potential that was corrected to each member's first method, and were converged in every semilocal one, while any hybrid's values are single points. A barrier for hopping is the highest saddle on the lowest route that was found from the adatom's lowest site to a copy of it, less that site's energy. On flat faces, mostly of metals, r²SCAN+rVV10's barriers have a median error of 26% against 87 measurements, which misses our mark of 20%."], "members": [{"member": "W(100)", "note": "Its own record lists a doubt.", "r²SCAN+rVV10": 0.954}, {"member": "W(211)", "note": "Its own record lists a doubt.", "PBEsol": 1.576, "r²SCAN+rVV10": 1.362, "RPBE": 1.253}]}, {"quantity": "adsorption energy, in eV", "methods_and_checks": ["Plane-wave PAW in the DFT code. Sites and paths were searched on a learned potential that was corrected to each member's first method, and were converged in every semilocal one, while any hybrid's values are single points. An adsorption energy is from the clean slab and the free atom, and is negative where the atom binds. Against 26 measured adsorption energies of metal atoms, nearly all on metals, r²SCAN+rVV10's median error is 26% (0.53 eV; always guessing the measured median gives 15%), and it binds too strongly in 21. That misses our mark of 10%."], "members": [{"member": "W(100)", "note": "Its own record lists a doubt.", "r²SCAN+rVV10": -3.813, "PBEsol": -4.489, "RPBE": -3.345}, {"member": "W(110)", "r²SCAN+rVV10": -3.56, "PBEsol": -3.974, "RPBE": -3.106}, {"member": "W(211)", "note": "Its own record lists a doubt.", "PBEsol": -4.421, "r²SCAN+rVV10": -3.976, "RPBE": -3.438}], "agreement": {"margin": 0.02, "all methods": {"on_each_member's_sign": {"agree": 3, "disagree": 0}, "on_each_pair's_order": {"agree": 2, "disagree": 1}}, "PBEsol against r²SCAN+rVV10": {"on_each_member's_sign": {"agree": 3, "disagree": 0}, "on_each_pair's_order": {"agree": 2, "disagree": 1}, "mean_difference": -0.512, "mean_absolute_difference_as_percent_of_the_mean_size": 13.5, "mean_absolute_difference_in_changes_between_members_as_percent_of_their_mean_size": 63.0}, "RPBE against r²SCAN+rVV10": {"on_each_member's_sign": {"agree": 3, "disagree": 0}, "on_each_pair's_order": {"agree": 3, "disagree": 0}, "mean_difference": 0.487, "mean_absolute_difference_as_percent_of_the_mean_size": 12.9, "mean_absolute_difference_in_changes_between_members_as_percent_of_their_mean_size": 20.2}}}, {"quantity": "barrier for hopping, in the easiest direction, in eV", "methods_and_checks": ["Plane-wave PAW in the DFT code. Sites and paths were searched on a learned potential that was corrected to each member's first method, and were converged in every semilocal one, while any hybrid's values are single points. A barrier for hopping is the highest saddle on the lowest route that was found from the adatom's lowest site to a copy of it, less that site's energy. On flat faces, mostly of metals, r²SCAN+rVV10's barriers have a median error of 26% against 87 measurements, which misses our mark of 20%."], "members": [{"member": "W(110)", "r²SCAN+rVV10": 0.344, "PBEsol": 0.417, "RPBE": 0.339}, {"member": "W(211)", "note": "Its own record lists a doubt.", "PBEsol": 0.469, "r²SCAN+rVV10": 0.388, "RPBE": 0.393}], "agreement": {"margin": 0.02, "all methods": {"on_each_member's_sign": {"agree": 2, "disagree": 0}, "on_each_pair's_order": {"agree": 1, "disagree": 0}}, "PBEsol against r²SCAN+rVV10": {"on_each_member's_sign": {"agree": 2, "disagree": 0}, "on_each_pair's_order": {"agree": 1, "disagree": 0}, "mean_difference": 0.077, "mean_absolute_difference_as_percent_of_the_mean_size": 21.0, "mean_absolute_difference_in_changes_between_members_as_percent_of_their_mean_size": 18.2}, "RPBE against r²SCAN+rVV10": {"on_each_member's_sign": {"agree": 2, "disagree": 0}, "on_each_pair's_order": {"agree": 1, "disagree": 0}, "mean_difference": 0.0, "mean_absolute_difference_as_percent_of_the_mean_size": 1.4, "mean_absolute_difference_in_changes_between_members_as_percent_of_their_mean_size": 22.7}}}]}